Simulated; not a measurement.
{"formula": "LaPd2Al3", "space_group": "P6/mmm", "property": "shifts of the vibrations at Γ with pressure", "method": {"name": "harmonic modes at Γ, from force constants by perturbation theory in r²SCAN, in cells with 2% less and more volume, with the shape and atoms relaxed", "program": "The DFT code, with our own scripts for the modes and their slopes", "known_error": "In our only test on a metal, Sb, the slope was nearly twice the measured one, while in 14 insulators without moments, half of 62 measured slopes, all under 10 cm⁻¹ per GPa, were met within 0.4."}, "notes": ["A Grüneisen parameter is −d ln ν/d ln V, and a slope is that times the frequency over the bulk modulus, both at zero pressure and 0 K.", "In our tests, two codes' Grüneisen parameters differed by up to 0.15 for lines above 170 cm⁻¹, and mostly by up to 0.4 for those from 90 to 150, and none under 90 was compared. For a line near 90 cm⁻¹ that pressure softens fast, they were −5.9 and −4.4.", "In our tests on 20 non-magnetic metals in r²SCAN, 1.5 times the k-points along each axis changed the highest line's Grüneisen parameter by 3% or less in 18, and by 10 and 14% in the other two.", "The k-points can move a metal's low modes far: in our tests a denser mesh raised one by half in one metal, and made a large imaginary one real in another."], "caution": "Some of these results are doubtful; see the notes after them.", "values": {"highest_mode_slope_cm-1_per_GPa": 7.0, "highest_mode_gruneisen_parameter": 1.97, "least_gruneisen_parameter_of_modes_from_50_cm-1": 0.17, "modes": [{"frequency_cm-1": 117, "symmetry": "E2g", "allowed_in": "Raman", "gruneisen_parameter": 2.4, "slope_cm-1_per_GPa": 2.5, "kinetic_energy_and_motion": "Pd 100%"}, {"frequency_cm-1": 120, "symmetry": "A2u", "allowed_in": "infrared", "gruneisen_parameter": 1.3, "slope_cm-1_per_GPa": 1.3, "kinetic_energy_and_motion": "La 65%, Pd 33%"}, {"frequency_cm-1": 123, "symmetry": "E1u", "allowed_in": "infrared", "gruneisen_parameter": 1.9, "slope_cm-1_per_GPa": 2.0, "kinetic_energy_and_motion": "Pd 48%, La 34%, Al 19%"}, {"frequency_cm-1": 128, "symmetry": "B1g", "allowed_in": "neither Raman nor infrared", "gruneisen_parameter": 2.5, "slope_cm-1_per_GPa": 2.9, "kinetic_energy_and_motion": "Pd 100%"}, {"frequency_cm-1": 163, "symmetry": "E1u", "allowed_in": "infrared", "gruneisen_parameter": 1.8, "slope_cm-1_per_GPa": 2.6, "kinetic_energy_and_motion": "Al 66%, La 34%"}, {"frequency_cm-1": 172, "symmetry": "B1u", "allowed_in": "neither Raman nor infrared", "gruneisen_parameter": 0.17, "slope_cm-1_per_GPa": 0.3, "kinetic_energy_and_motion": "Al 100%"}, {"frequency_cm-1": 250, "symmetry": "E2u", "allowed_in": "neither Raman nor infrared", "gruneisen_parameter": 1.93, "slope_cm-1_per_GPa": 4.3, "kinetic_energy_and_motion": "Al 100%"}, {"frequency_cm-1": 264, "symmetry": "A2u", "allowed_in": "infrared", "gruneisen_parameter": 2.34, "slope_cm-1_per_GPa": 5.5, "kinetic_energy_and_motion": "Al 80%, Pd 18%"}, {"frequency_cm-1": 281, "symmetry": "E1u", "allowed_in": "infrared", "gruneisen_parameter": 2.02, "slope_cm-1_per_GPa": 5.0, "kinetic_energy_and_motion": "Al 97%"}, {"frequency_cm-1": 397, "symmetry": "B2u", "allowed_in": "neither Raman nor infrared", "gruneisen_parameter": 1.97, "slope_cm-1_per_GPa": 7.0, "kinetic_energy_and_motion": "Al 100%"}], "bulk_modulus_GPa": 112, "percent_change_of_axes_for_1_percent_of_volume": {"a": 0.37, "c": 0.25}}, "structure": {"cell": {"a": 5.499, "c": 4.258}, "sites": [["La", "1a", 0, 0, 0], ["Pd", "2c", "1/3", "2/3", 0], ["Al", "3g", 0.5, 0, 0.5]], "relaxed_in": "r²SCAN", "starting_structure": "a measured one from the Crystallography Open Database"}, "ground_state": {"method": "r²SCAN", "program": "dft", "energy_above_hull_meV_per_atom": 0, "magnetic_order": "none"}, "notes_on_the_results": {"notes": ["If it's really a metal, free electrons largely hide the infrared lines.", "A separate calculation of its harmonic spectrum, by frozen waves, found no imaginary mode at its own wavevectors.", "The remaining notes are on the crystal's structure and ground state.", "Learned potentials relaxed some other structures of this formula and put them higher, and DFT didn't calculate them, so one may still be lower."]}, "run_times": {"this_property": ["r²SCAN relaxation in a fixed cell, 5 runs (6 atoms, 972 k-points, 1 step): 5 to 6 s each on 16 vCPUs (AMD EPYC), summing to 29 s.", "r²SCAN DFPT Γ-point phonons with their ground state, 3 runs (6 atoms, 972 k-points): 3.2 to 3.6 min each on 16 vCPUs (AMD EPYC), summing to 10 min.", "Together these used 2.8 vCPU-hours."]}}